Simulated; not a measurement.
{"formula": "SiSe2", "space_group": "I4/mcm", "property": "point defect", "of": {"defect": "O on Se's site"}, "method": {"name": "r²SCAN+rVV10 supercell at one k-point, searched from several starting structures in PBEsol, corrected for its size, and set against HSE06's band edges", "program": "VASP 6.6.1, with our DFT code for the band edges and the permittivity, and pydefect 0.10.1 for the correction"}, "notes": ["Charges from +2 to −2 were calculated, in a supercell of 48 atoms whose images lie 11.8 Å apart. There, at one mean-value k-point, away from Γ, VASP relaxed 15 defect structures with PBEsol, and then, with r²SCAN+rVV10, the best at each charge that the defect held. A relaxation stops, often at its first step in the second functional, once it is predicted to gain under 4 meV more in the first or 8 meV in the second, and that gain is counted. One that runs out of steps may have up to 50 meV left. The size correction (after Kumagai and Oba) uses a static permittivity of 4.2 to 9.0 by axis.", "O₂ is taken as no richer than at 1000 K and 1 bar, and all else is at 0 K.", "An electron that might trap itself beside it wasn't sought. Only the nearest neighbours are listed, so longer bonds may be left out. HSE06 often makes so wide a gap too narrow, by a few tenths of an eV or, in the widest, by over 2 eV, so levels may lie further from one edge or both than is given, and one just inside the true gap may be missed. The edges' error also passes into the formation energies of charged states, and of those with a shallow or localised carrier.", "The remaining notes are on the crystal's structure and ground state.", "The gap in r²SCAN+rVV10 is typically 20 to 30% too narrow, by our tests."], "caution": "Some of these results are doubtful; see the notes after them.", "structure": {"cell": {"a": 7.822, "c": 5.91}, "sites": [["Si", "4b", 0, 0.5, 0.25], ["Se", "8h", 0.1573, 0.6573, 0]], "relaxed_in": "r²SCAN+rVV10", "starting_structure": "a calculated one from the Materials Project"}, "values": {"host_band_gap_eV": 2.5, "stable_charges": [0], "transition_levels": [], "formation_energy_with_fermi_level_at_valence_band_top_eV": {"0": 1.06}, "formation_energy_with_fermi_level_in_mid_gap_eV": 1.06, "growth_for_these_energies": {"favours_the_defect": "most", "chemical_potentials_from_elements_at_0_K_eV": {"O": -3.87, "Se": 0.0}, "in_equilibrium_with": ["solid SiO₂ from the Materials Project"]}}, "ground_state": {"method": "r²SCAN+rVV10", "program": "our DFT code", "energy_above_hull_meV_per_atom": 30, "magnetic_order": "none"}, "notes_on_the_results": {"notes": ["Aligned by the mean electrostatic potential, HSE06's valence-band top lies 0.35 eV below r²SCAN+rVV10's, and its conduction-band bottom 0.25 eV above r²SCAN+rVV10's, whose gap is 1.90 eV with the supercell's settings. Unless it is said below, a deep level stays put while those edges move, so its depth changes by that edge's shift.", "The defect is neutral at every Fermi level, with no level in the gap.", "At a charge of 0, it has 2 Si at 1.69 Å, where Se had 2 Si at 2.28 Å, and lies 0.8 Å off the site.", "With the Fermi level at the valence-band top, the formation energy is 7.46 eV at a charge of −2. By these runs that charge is never stable, and in a larger cell the defect may not keep it.", "The remaining notes are on the crystal's structure and ground state.", "The crystal lies 30 meV per atom above another structure of this formula, one built by analogy with a form of SiS₂, in space group P2_1/c, whose strongest bonds, judged by their lengths, form layers."], "on_the_method": {"known_error": "This sort of defect wasn't checked systematically, but donors' levels deeper than 0.1 eV were 0.4 eV from measured ones on average, and anion vacancies' 0.6 eV; formation energies were 0.5 eV off for Schottky and Frenkel pairs, nearly all in halides, and a like calculation of neutral oxygen vacancies was 0.8 eV off."}}, "run_times": {"this_property": ["Our DFT code, r²SCAN single point, 2 runs (6 atoms): 5 s (45 k-points) and 7 s (256 k-points) on 4 vCPUs (AMD EPYC).", "Our DFT code, r²SCAN single point with band energies, 3 runs (6 atoms, 45 k-points): from 5 s (bands at 25 k-points) to 10 s (bands at 60 k-points) on 4 vCPUs (AMD EPYC), summing to 22 s.", "Our DFT code, HSE06 single point with band energies (6 atoms, 45 k-points, bands at 3 k-points): 19 s on 16 vCPUs (Intel Xeon).", "Our DFT code, r²SCAN single point with band energies (6 atoms, 5×5×5 k-mesh, bands at 4 k-points): 5 s on 4 vCPUs (Intel Xeon).", "Our DFT code, r²SCAN DFPT Γ-point phonons, permittivity and Born charges with their ground state (6 atoms, 96 k-points, further k-points of its own for the field's response): 21 s on 16 vCPUs (Intel Xeon).", "pydefect, finite-size charge corrections, 13 runs: 2 to 3 s each on 4 vCPUs, summing to 27 s.", "Its runs, timed or not, include those on the perfect crystal, and any on an element, but not those behind its hull of competing phases."]}}